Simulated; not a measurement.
{"formula": "VIr2Al8", "space_group": "Immm", "property": "electric field gradients and quadrupole couplings", "method": {"name": "r²SCAN", "program": "dft", "known_error": "These runs use's own PAW data, which differ from the ground state's."}, "notes": ["The gradients are for atoms at rest. Vzz is the tensor's principal value of largest size. A coupling is the size of eQVzz/h, for the isotope's tabulated quadrupole moment Q (Stone, IAEA, INDC(NDS)-0833, 2021). A site's number counts its element's sites in the structure's order.", "Spin–orbit coupling is left out, which can move the gradients at and beside Ir. In our tests it moved some heavy elements' by next to nothing, and Bi's in Bi₂Se₃ by over half."], "caution": "Some of these results are doubtful; see the notes after them.", "values": {"sites": {"V": {"Vzz_1e21_V_per_m2": 3.19, "asymmetry": 0.79, "isotope": "51V", "quadrupole_coupling_size_MHz": 4.01, "highest_NQR_line_MHz": 0.803}, "Ir": {"Vzz_1e21_V_per_m2": -18.0, "asymmetry": 0.37, "Vzz_axis": "along b", "isotope": "191Ir", "quadrupole_coupling_size_MHz": 355, "highest_NQR_line_MHz": 181}, "Al1": {"Vzz_1e21_V_per_m2": -1.93, "asymmetry": 0.4, "isotope": "27Al", "quadrupole_coupling_size_MHz": 6.83, "highest_NQR_line_MHz": 1.99}, "Al2": {"Vzz_1e21_V_per_m2": 4.46, "asymmetry": 0.33, "isotope": "27Al", "quadrupole_coupling_size_MHz": 15.8, "highest_NQR_line_MHz": 4.65}, "Al3": {"Vzz_1e21_V_per_m2": -1.49, "asymmetry": 0.97, "isotope": "27Al", "quadrupole_coupling_size_MHz": 5.3, "highest_NQR_line_MHz": 1.41}}}, "structure": {"cell": {"a": 3.962, "b": 7.46, "c": 11.116}, "sites": [["V", "2a", 0, 0, 0], ["Ir", "4i", 0, 0, 0.3001], ["Al", "4h", 0, 0.1901, 0.5], ["Al", "4j", 0.5, 0, 0.1522], ["Al", "8l", 0, 0.2762, 0.1585]], "relaxed_in": "r²SCAN", "starting_structure": "a calculated one from the Alexandria database"}, "ground_state": {"method": "r²SCAN", "program": "dft", "energy_above_hull_meV_per_atom": 10, "magnetic_order": "none"}, "notes_on_the_results": {"notes": ["By Löwdin's projections in the DFT code, Ir's d orbitals hold 8.19 electrons, and dxy + dx²−y² − (dxz + dyz)/2 − dz² is −0.01, with z along the axis of Vzz. These counts move charge from anions to cations, so they compare only between sites with like neighbours, and to about 0.03 electron. A positive imbalance makes Vzz more positive, but uneven p orbitals, which aren't counted, often outweigh it.", "The gradient at Ir is less sure than the known error says.", "At V, Al1, Al2 and Al3, a coarser mesh of k-points may change the gradient by up to a quarter, or by 0.04 × 10²¹ V/m² where it is small.", "Where the asymmetry is near 1, Vzz's sign and axis say little."]}, "run_times": {"this_property": ["r²SCAN single point with electric field gradients (11 atoms, 1,152 k-points): 55 s on 4 vCPUs (Intel Xeon).", "r²SCAN single point with electric field gradients on a coarser k-mesh as a check (11 atoms, 540 k-points): 25 s on 4 vCPUs (Intel Xeon).", "r²SCAN single point (11 atoms, 540 k-points): 23 s on 4 vCPUs (AMD EPYC).", "Together these used 6.9 vCPU-minutes."]}}